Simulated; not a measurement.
{"material": "amorphous Mg₀.₉Sm₀.₁O₁.₀₅ on Si₃Ge", "family": "amorphous insulators on silicon, germanium and other cubic channels", "design": {"channel": "Si3Ge", "host": "Mg", "guest": "Sm", "share": 0.1, "nitrogen": 0}, "what": "one periodic stack of amorphous Mg₀.₉Sm₀.₁O₁.₀₅ and Si₃Ge(001), with two interfaces", "formula": "Mg59Sm6Ge24O84Si64", "method": "A stack is periodic, with two abrupt interfaces on Si₃Ge(001), and has no native oxide, interlayer, hydrogen or fixed charge. The insulator has just enough extra anions to take the electrons of the faces' cut bonds. The channel is an unstrained, ordered cell of eight atoms, and not a random alloy. The insulator was melted and quenched between the faces by the learned potential PET-MAD, with every mass set to 25 u, under restraints that keep the channel whole, its back bonds free of anions, the anions apart and the film unpolarised. Then r²SCAN relaxed it for up to about eight steps at one k-point, with the channel's inner planes held, and lined up the two sides by the potentials at their atoms. The insulator's edges are medians over 6 cells of the glass alone, which PET-MAD quenched and r²SCAN relaxed. They are from PBE0 with 1/ε∞ of exact exchange, in one snapshot of PET-MAD's zero-point and 300 K vibrations. The channel's edges are HSE06's at r²SCAN's lattice, with the valence edge raised as spin–orbit coupling raises r²SCAN's. The code is our DFT code, but for the channel's lattice and spin–orbit shift and the glass's ε∞, which are VASP's.", "check_against_measurements": {"summary": "This method failed its check, against internal photoemission from one group on 12 channels and photoemission from seven groups on silicon. Between channels, a change in the insulator's conduction edge over the channel's valence edge was 0.68 eV off (root mean square), where 0.5 was allowed and predicting no change gives 0.70. A change of insulator was 0.69 eV off for electrons, against 0.64, and 0.87 for holes, against 0.92. Without silica, both were about twice as far off as predicting no change. Against internal photoemission, the conduction edges of insulators other than silica lay 0.5 eV too low on silicon, on average, and 0.5 eV too high on germanium. Barriers for holes were 0.7 eV too high on average, and Al₂O₃'s and HfO₂'s on silicon 0.9 to 2.3 eV too high. Nine of the alloy channels weren't compared, SiGe among them. The channel's gap, which the barrier for electrons subtracts, is unchecked, as are the density, the permittivity and the bonds.", "properties": {}}, "known_limit": "Where our DFT code holds a lanthanide's 4f shell in the core, it uses pslibrary's PAW files with an added f projector. That projector was set by agreement with VASP, so a repeat in VASP isn't wholly independent.", "caveats": ["The potential feels no long-range field, and it sets where the ions near the interface end up, and so the interface's dipole. Melting eight pairs again in r²SCAN moved their mean barriers by up to 0.7 eV, and the standard errors leave that out.", "A stack has a gap if r²SCAN gives it over 0.3 eV at its one k-point. The others are averaged in, and the mean is unsound if they are the majority.", "The learned potential treated Sm as Y. DFT has Sm with its 4f shell in the core, so the edges leave out any 4f levels.", "By our own rule, a cell is partly crystallised if its cations' strongest Bragg peak is over half a perfect crystal's. Glassy ones have 0.15 to 0.4 of it, and some lie between.", "The hybrid's gaps of these glasses can miss those of real films by about 2 eV either way. Silica's is 9.9 eV against a measured 8.9 (Afanas'ev and Stesmans, 2000)."], "against_photoemission": "This very pair wasn't compared. In the check's MgO on Si, the insulator's conduction edge over the channel's valence edge is 0.80 eV below one group's measured value, and the barrier for holes is 0.31 eV above what follows from that group's gap of the insulator. This design may miss by another amount.", "this_stack": {"electron_barrier_ev": 1.779, "hole_barrier_ev": 2.954, "r2scan_gap_at_one_k_point_ev": 1.043}, "mean_of_all_stacks": {"electron_barrier_ev": 1.698, "hole_barrier_ev": 3.036, "percent_with_a_gap": 100.0}, "partly_crystallised": false, "strongest_bragg_peak_of_the_cations": 0.263, "mean_atom_of_the_channel_faces": {"bonds_to_insulator_anions": 2.0, "bonds_to_insulator_cations": 0.188, "bonds_along_the_face": 0.0, "share_with_under_four_bonds": 0.0}, "largest_force_left_ev_angstrom": 0.087, "quench_ps": 14.1, "structure_from_learned_potential": {"lattice_angstrom": [[10.99, 0.0, 0.0], [0.0, 10.99, 0.0], [0.0, 0.0, 31.522]], "sites_fractional": [["Si", 0.9728, 0.9877, 0.4436], ["Si", 0.2771, 0.264, 0.4354], ["Si", 0.0228, 0.5175, 0.4343], ["Si", 0.2244, 0.7311, 0.4379], ["Si", 0.5319, 0.0245, 0.4351], ["Si", 0.7421, 0.2324, 0.436], ["Si", 0.4886, 0.4768, 0.4372], ["Si", 0.7839, 0.7617, 0.441], ["Ge", 0.1278, 0.3685, 0.394], ["Si", 0.3865, 0.1279, 0.3919], ["Ge", 0.1208, 0.882, 0.3975], ["Si", 0.3777, 0.6271, 0.3968], ["Ge", 0.6296, 0.3733, 0.3931], ["Si", 0.8801, 0.1235, 0.3941], ["Ge", 0.6313, 0.866, 0.397], ["Si", 0.8837, 0.6291, 0.3923], ["Si", 0.0002, 0.2481, 0.3497], ["Ge", 0.2518, 0.0015, 0.3507], ["Si", 0.0034, 0.7556, 0.349], ["Ge", 0.2534, 0.5018, 0.3498], ["Si", 0.5036, 0.2522, 0.3476], ["Ge", 0.7513, 0.9987, 0.3497], ["Si", 0.4999, 0.7489, 0.3512], ["Ge", 0.754, 0.5045, 0.3494], ["Si", 0.1236, 0.1264, 0.3051], ["Si", 0.3764, 0.3736, 0.3051], ["Si", 0.1236, 0.6264, 0.3051], ["Si", 0.3764, 0.8736, 0.3051], ["Si", 0.6236, 0.1264, 0.3051], ["Si", 0.8764, 0.3736, 0.3051], ["Si", 0.6236, 0.6264, 0.3051], ["Si", 0.8764, 0.8736, 0.3051], ["Si", 0.9986, 0.0014, 0.2624], ["Si", 0.2514, 0.2486, 0.2624], ["Si", 0.9986, 0.5014, 0.2624], ["Si", 0.2514, 0.7486, 0.2624], ["Si", 0.4986, 0.0014, 0.2624], ["Si", 0.7514, 0.2486, 0.2624], ["Si", 0.4986, 0.5014, 0.2624], ["Si", 0.7514, 0.7486, 0.2624], ["Ge", 0.1236, 0.3736, 0.2189], ["Si", 0.3764, 0.1264, 0.2189], ["Ge", 0.1236, 0.8736, 0.2189], ["Si", 0.3764, 0.6264, 0.2189], ["Ge", 0.6236, 0.3736, 0.2189], ["Si", 0.8764, 0.1264, 0.2189], ["Ge", 0.6236, 0.8736, 0.2189], ["Si", 0.8764, 0.6264, 0.2189], ["Si", 0.9986, 0.2486, 0.1743], ["Ge", 0.2514, 0.0014, 0.1743], ["Si", 0.9986, 0.7486, 0.1743], ["Ge", 0.2514, 0.5014, 0.1743], ["Si", 0.4986, 0.2486, 0.1743], ["Ge", 0.7514, 0.0014, 0.1743], ["Si", 0.4986, 0.7486, 0.1743], ["Ge", 0.7514, 0.5014, 0.1743], ["Si", 0.1236, 0.1264, 0.1307], ["Si", 0.3764, 0.3736, 0.1307], ["Si", 0.1236, 0.6264, 0.1307], ["Si", 0.3764, 0.8736, 0.1307], ["Si", 0.6236, 0.1264, 0.1307], ["Si", 0.8764, 0.3736, 0.1307], ["Si", 0.6236, 0.6264, 0.1307], ["Si", 0.8764, 0.8736, 0.1307], ["Si", 0.9956, 0.0061, 0.0875], ["Si", 0.2549, 0.2468, 0.0874], ["Si", 0.0045, 0.4956, 0.0891], ["Si", 0.2489, 0.7528, 0.0885], ["Si", 0.4994, 0.0045, 0.0869], ["Si", 0.7473, 0.2541, 0.0896], ["Si", 0.5038, 0.4987, 0.0878], ["Si", 0.7503, 0.7508, 0.0884], ["Ge", 0.1251, 0.3639, 0.0438], ["Si", 0.3876, 0.1403, 0.0415], ["Ge", 0.1202, 0.8812, 0.0442], ["Si", 0.3844, 0.6313, 0.0481], ["Ge", 0.6285, 0.374, 0.0422], ["Si", 0.8756, 0.1418, 0.0465], ["Ge", 0.6254, 0.8743, 0.0439], ["Si", 0.8843, 0.6292, 0.0494], ["Si", 0.9827, 0.2653, 0.9977], ["Ge", 0.2665, 0.9981, 0.0022], ["Si", 0.0192, 0.7282, 0.0043], ["Ge", 0.2461, 0.5145, 0.0069], ["Si", 0.5299, 0.2425, 0.9931], ["Ge", 0.7374, 0.0284, 0.0036], ["Si", 0.4804, 0.7684, 0.0021], ["Ge", 0.7823, 0.4927, 0.0032], ["O", 0.3046, 0.2494, 0.8004], ["O", 0.0374, 0.5448, 0.8874], ["O", 0.2761, 0.7394, 0.5725], ["O", 0.2648, 0.2621, 0.8992], ["Sm", 0.8762, 0.8512, 0.578], ["O", 0.5482, 0.4573, 0.7896], ["O", 0.248, 0.2269, 0.6231], ["O", 0.9014, 0.3837, 0.9795], ["O", 0.5247, 0.2484, 0.8627], ["O", 0.3231, 0.4906, 0.5408], ["O", 0.6334, 0.1309, 0.4508], ["Mg", 0.421, 0.3773, 0.5128], ["Mg", 0.6271, 0.2999, 0.607], ["O", 0.7339, 0.4232, 0.6369], ["O", 0.3373, 0.9177, 0.6525], ["Mg", 0.9504, 0.6858, 0.6776], ["O", 0.7854, 0.0862, 0.8732], ["Mg", 0.3053, 0.6587, 0.8598], ["Mg", 0.2197, 0.3336, 0.7507], ["Mg", 0.7514, 0.8439, 0.6745], ["O", 0.8017, 0.9851, 0.954], ["O", 0.7911, 0.3805, 0.8846], ["O", 0.5994, 0.9021, 0.7036], ["Mg", 0.8864, 0.3723, 0.5211], ["Mg", 0.2952, 0.8003, 0.7858], ["Mg", 0.9331, 0.9829, 0.836], ["O", 0.7799, 0.2699, 0.4842], ["Mg", 0.39, 0.1305, 0.756], ["Mg", 0.0744, 0.304, 0.6026], ["Mg", 0.9536, 0.9665, 0.7322], ["O", 0.9888, 0.2424, 0.6537], ["O", 0.51, 0.7305, 0.5266], ["Mg", 0.141, 0.6335, 0.9317], ["Mg", 0.1931, 0.0835, 0.8048], ["O", 0.5139, 0.7322, 0.9546], ["O", 0.4834, 0.9827, 0.4814], ["Mg", 0.709, 0.8153, 0.8371], ["Mg", 0.8611, 0.248, 0.8548], ["Sm", 0.146, 0.3639, 0.8511], ["O", 0.0207, 0.2131, 0.8747], ["Mg", 0.4437, 0.8183, 0.695], ["Mg", 0.1179, 0.138, 0.5221], ["O", 0.2691, 0.1919, 0.7157], ["O", 0.9774, 0.0104, 0.5854], ["O", 0.0589, 0.9982, 0.6804], ["O", 0.7684, 0.9956, 0.6416], ["O", 0.2439, 0.0298, 0.8621], ["Mg", 0.1677, 0.8705, 0.6572], ["O", 0.7568, 0.5577, 0.9531], ["Mg", 0.1398, 0.5222, 0.6709], ["O", 0.744, 0.9605, 0.5424], ["Mg", 0.6368, 0.1907, 0.515], ["O", 0.4696, 0.217, 0.5318], ["O", 0.6127, 0.6176, 0.5914], ["Mg", 0.6287, 0.3513, 0.7416], ["Mg", 0.4495, 0.931, 0.8337], ["Mg", 0.839, 0.7146, 0.7726], ["Mg", 0.9307, 0.0729, 0.6413], ["O", 0.1425, 0.4709, 0.611], ["Mg", 0.5081, 0.6472, 0.7893], ["Mg", 0.8951, 0.4772, 0.9196], ["O", 0.392, 0.709, 0.7443], ["O", 0.1287, 0.6291, 0.9981], ["Mg", 0.146, 0.1609, 0.6738], ["O", 0.2519, 0.7577, 0.9092], ["Mg", 0.5672, 0.5202, 0.6437], ["Mg", 0.3869, 0.1377, 0.8842], ["O", 0.6771, 0.6877, 0.796], ["O", 0.5162, 0.9437, 0.5799], ["Mg", 0.1356, 0.6441, 0.5913], ["Mg", 0.3654, 0.0928, 0.5065], ["Mg", 0.665, 0.9545, 0.7568], ["O", 0.9816, 0.7415, 0.9553], ["Mg", 0.4023, 0.5656, 0.7078], ["Sm", 0.3711, 0.0614, 0.6049], ["O", 0.899, 0.5643, 0.7982], ["O", 0.2541, 0.0197, 0.9477], ["Mg", 0.8765, 0.1096, 0.544], ["Mg", 0.6481, 0.1419, 0.8342], ["Mg", 0.8712, 0.3758, 0.6731], ["Mg", 0.1603, 0.876, 0.8748], ["O", 0.2689, 0.4488, 0.705], ["O", 0.2469, 0.0238, 0.5463], ["Mg", 0.1525, 0.1282, 0.9102], ["Mg", 0.9201, 0.6271, 0.5126], ["O", 0.8313, 0.7252, 0.633], ["Mg", 0.6623, 0.9788, 0.9085], ["Mg", 0.6365, 0.6555, 0.9192], ["Sm", 0.463, 0.7529, 0.597], ["Mg", 0.881, 0.8436, 0.9214], ["O", 0.8872, 0.8144, 0.8229], ["O", 0.8164, 0.5224, 0.5465], ["O", 0.8768, 0.8754, 0.4505], ["O", 0.4242, 0.7562, 0.8301], ["O", 0.2393, 0.1992, 0.4797], ["Mg", 0.6191, 0.361, 0.9025], ["Mg", 0.4312, 0.3659, 0.8254], ["Mg", 0.6602, 0.0442, 0.5946], ["O", 0.6242, 0.1321, 0.9792], ["Mg", 0.5832, 0.889, 0.5231], ["O", 0.0104, 0.0587, 0.7854], ["Mg", 0.6404, 0.604, 0.5263], ["O", 0.0762, 0.3654, 0.7849], ["Mg", 0.0077, 0.6628, 0.8353], ["O", 0.8142, 0.3468, 0.7311], ["O", 0.5446, 0.1508, 0.6374], ["Mg", 0.1812, 0.8522, 0.536], ["O", 0.1242, 0.6221, 0.4464], ["O", 0.1128, 0.7041, 0.6527], ["O", 0.5415, 0.4954, 0.485], ["O", 0.498, 0.323, 0.9513], ["O", 0.3792, 0.8757, 0.9939], ["O", 0.0226, 0.7371, 0.5492], ["O", 0.3383, 0.9777, 0.7828], ["O", 0.2667, 0.5051, 0.9522], ["O", 0.318, 0.4785, 0.8584], ["Mg", 0.9506, 0.4524, 0.7539], ["Mg", 0.7769, 0.5676, 0.6037], ["Mg", 0.3504, 0.6541, 0.5203], ["O", 0.9661, 0.4809, 0.4794], ["O", 0.7253, 0.1974, 0.5685], ["O", 0.719, 0.8058, 0.8981], ["O", 0.4869, 0.985, 0.8943], ["Sm", 0.4181, 0.291, 0.6768], ["O", 0.0003, 0.253, 0.5481], ["Mg", 0.8567, 0.1964, 0.7611], ["O", 0.6207, 0.9684, 0.8151], ["O", 0.8771, 0.8, 0.7201], ["O", 0.0036, 0.9508, 0.8935], ["O", 0.7918, 0.0552, 0.7317], ["Mg", 0.3577, 0.4008, 0.9164], ["O", 0.0245, 0.175, 0.9607], ["O", 0.53, 0.4414, 0.7003], ["Mg", 0.6429, 0.0798, 0.6861], ["O", 0.5938, 0.5264, 0.8796], ["O", 0.4682, 0.3888, 0.6175], ["Mg", 0.3068, 0.4103, 0.5941], ["O", 0.7629, 0.7012, 0.4874], ["O", 0.4635, 0.668, 0.6607], ["O", 0.5419, 0.1879, 0.7293], ["Sm", 0.7165, 0.4881, 0.8254], ["Mg", 0.3763, 0.8758, 0.9284], ["O", 0.9995, 0.0416, 0.4903], ["O", 0.3789, 0.3715, 0.4495], ["O", 0.2603, 0.7762, 0.4848], ["O", 0.1644, 0.7471, 0.8266], ["O", 0.7539, 0.2634, 0.8068], ["Mg", 0.9156, 0.0942, 0.9182], ["O", 0.976, 0.5166, 0.6958]]}, "structure_after_r2scan": {"lattice_angstrom": [[10.99, 0.0, 0.0], [0.0, 10.99, 0.0], [0.0, 0.0, 31.522]], "sites_fractional": [["Si", 0.9708, 0.9829, 0.44], ["Si", 0.2741, 0.2599, 0.433], ["Si", 0.0174, 0.514, 0.4324], ["Si", 0.2199, 0.7263, 0.4359], ["Si", 0.523, 0.0188, 0.431], ["Si", 0.7361, 0.2235, 0.4345], ["Si", 0.4853, 0.47, 0.4361], ["Si", 0.7784, 0.7604, 0.4391], ["Ge", 0.1237, 0.3652, 0.3934], ["Si", 0.3821, 0.1259, 0.3893], ["Ge", 0.12, 0.8783, 0.3959], ["Si", 0.3768, 0.6242, 0.397], ["Ge", 0.6286, 0.3705, 0.3927], ["Si", 0.8778, 0.1211, 0.3928], ["Ge", 0.6271, 0.8622, 0.3954], ["Si", 0.8792, 0.6264, 0.3915], ["Si", 0.9978, 0.246, 0.3486], ["Ge", 0.2492, 0.9992, 0.349], ["Si", 0.0003, 0.7528, 0.3483], ["Ge", 0.2518, 0.5, 0.3497], ["Si", 0.5027, 0.2512, 0.3467], ["Ge", 0.7493, 0.9966, 0.3489], ["Si", 0.4972, 0.7454, 0.3501], ["Ge", 0.7518, 0.5021, 0.3485], ["Si", 0.1236, 0.1264, 0.3051], ["Si", 0.3764, 0.3736, 0.3051], ["Si", 0.1236, 0.6264, 0.3051], ["Si", 0.3764, 0.8736, 0.3051], ["Si", 0.6236, 0.1264, 0.3051], ["Si", 0.8764, 0.3736, 0.3051], ["Si", 0.6236, 0.6264, 0.3051], ["Si", 0.8764, 0.8736, 0.3051], ["Si", 0.9986, 0.0014, 0.2624], ["Si", 0.2514, 0.2486, 0.2624], ["Si", 0.9986, 0.5014, 0.2624], ["Si", 0.2514, 0.7486, 0.2624], ["Si", 0.4986, 0.0014, 0.2624], ["Si", 0.7514, 0.2486, 0.2624], ["Si", 0.4986, 0.5014, 0.2624], ["Si", 0.7514, 0.7486, 0.2624], ["Ge", 0.1236, 0.3736, 0.2189], ["Si", 0.3764, 0.1264, 0.2189], ["Ge", 0.1236, 0.8736, 0.2189], ["Si", 0.3764, 0.6264, 0.2189], ["Ge", 0.6236, 0.3736, 0.2189], ["Si", 0.8764, 0.1264, 0.2189], ["Ge", 0.6236, 0.8736, 0.2189], ["Si", 0.8764, 0.6264, 0.2189], ["Si", 0.9986, 0.2486, 0.1743], ["Ge", 0.2514, 0.0014, 0.1743], ["Si", 0.9986, 0.7486, 0.1743], ["Ge", 0.2514, 0.5014, 0.1743], ["Si", 0.4986, 0.2486, 0.1743], ["Ge", 0.7514, 0.0014, 0.1743], ["Si", 0.4986, 0.7486, 0.1743], ["Ge", 0.7514, 0.5014, 0.1743], ["Si", 0.1236, 0.1264, 0.1307], ["Si", 0.3764, 0.3736, 0.1307], ["Si", 0.1236, 0.6264, 0.1307], ["Si", 0.3764, 0.8736, 0.1307], ["Si", 0.6236, 0.1264, 0.1307], ["Si", 0.8764, 0.3736, 0.1307], ["Si", 0.6236, 0.6264, 0.1307], ["Si", 0.8764, 0.8736, 0.1307], ["Si", 0.9945, 0.0058, 0.0874], ["Si", 0.2522, 0.2484, 0.0872], ["Si", 0.0034, 0.4952, 0.0886], ["Si", 0.246, 0.7542, 0.0877], ["Si", 0.4987, 0.0029, 0.0871], ["Si", 0.7457, 0.2546, 0.0891], ["Si", 0.5013, 0.5002, 0.0875], ["Si", 0.7484, 0.7511, 0.0884], ["Ge", 0.1206, 0.3618, 0.0419], ["Si", 0.3831, 0.1369, 0.0422], ["Ge", 0.1148, 0.8814, 0.0424], ["Si", 0.3779, 0.6286, 0.0469], ["Ge", 0.6232, 0.3734, 0.0416], ["Si", 0.8708, 0.1379, 0.046], ["Ge", 0.6206, 0.8708, 0.043], ["Si", 0.8791, 0.6267, 0.0492], ["Si", 0.9737, 0.2613, 0.9968], ["Ge", 0.2624, 0.9991, 0.0015], ["Si", 0.0118, 0.7258, 0.004], ["Ge", 0.239, 0.5138, 0.0049], ["Si", 0.5214, 0.2379, 0.9942], ["Ge", 0.7302, 0.0259, 0.0033], ["Si", 0.4715, 0.7675, 0.0015], ["Ge", 0.7762, 0.4915, 0.0026], ["O", 0.28, 0.2404, 0.7975], ["O", 0.0148, 0.5411, 0.8862], ["O", 0.2547, 0.7275, 0.5696], ["O", 0.2466, 0.2576, 0.8974], ["Sm", 0.8427, 0.8443, 0.5733], ["O", 0.5209, 0.4443, 0.7881], ["O", 0.2221, 0.2202, 0.6202], ["O", 0.8929, 0.3805, 0.9787], ["O", 0.5019, 0.241, 0.8638], ["O", 0.3111, 0.4768, 0.5355], ["O", 0.6264, 0.1219, 0.4466], ["Mg", 0.4218, 0.3654, 0.512], ["Mg", 0.6086, 0.294, 0.6031], ["O", 0.714, 0.4131, 0.6346], ["O", 0.3175, 0.8979, 0.6515], ["Mg", 0.9285, 0.6743, 0.6759], ["O", 0.7638, 0.0743, 0.8725], ["Mg", 0.2833, 0.6525, 0.8592], ["Mg", 0.1936, 0.3224, 0.7482], ["Mg", 0.7298, 0.8328, 0.6744], ["O", 0.7872, 0.9767, 0.9531], ["O", 0.7737, 0.365, 0.8851], ["O", 0.5781, 0.8972, 0.7018], ["Mg", 0.874, 0.3677, 0.5186], ["Mg", 0.2709, 0.7906, 0.7847], ["Mg", 0.9076, 0.9739, 0.835], ["O", 0.7746, 0.2538, 0.4832], ["Mg", 0.3591, 0.1185, 0.7546], ["Mg", 0.0549, 0.2974, 0.6012], ["Mg", 0.9268, 0.9567, 0.7312], ["O", 0.9636, 0.2314, 0.6507], ["O", 0.494, 0.7195, 0.5236], ["Mg", 0.1218, 0.628, 0.9308], ["Mg", 0.167, 0.0768, 0.8055], ["O", 0.5017, 0.7287, 0.9537], ["O", 0.4678, 0.975, 0.4761], ["Mg", 0.679, 0.8141, 0.8339], ["Mg", 0.8392, 0.2337, 0.853], ["Sm", 0.1191, 0.3621, 0.8494], ["O", 0.0006, 0.197, 0.8722], ["Mg", 0.4268, 0.8041, 0.696], ["Mg", 0.1093, 0.1368, 0.5187], ["O", 0.2421, 0.1801, 0.7131], ["O", 0.9528, 0.0024, 0.5823], ["O", 0.035, 0.9879, 0.6787], ["O", 0.7452, 0.9773, 0.6359], ["O", 0.2323, 0.0189, 0.8614], ["Mg", 0.1474, 0.8584, 0.6604], ["O", 0.7462, 0.5535, 0.9522], ["Mg", 0.1204, 0.5136, 0.6689], ["O", 0.7134, 0.9749, 0.5336], ["Mg", 0.6343, 0.1571, 0.5134], ["O", 0.467, 0.2014, 0.5283], ["O", 0.5962, 0.6045, 0.589], ["Mg", 0.6081, 0.3321, 0.7423], ["Mg", 0.4159, 0.9309, 0.8337], ["Mg", 0.8089, 0.7094, 0.7707], ["Mg", 0.9067, 0.0602, 0.6391], ["O", 0.123, 0.4659, 0.6081], ["Mg", 0.4817, 0.6382, 0.7907], ["Mg", 0.8769, 0.4667, 0.9187], ["O", 0.3683, 0.6953, 0.7443], ["O", 0.1214, 0.6281, 0.9964], ["Mg", 0.1182, 0.1519, 0.6719], ["O", 0.2332, 0.7521, 0.9086], ["Mg", 0.5513, 0.5079, 0.643], ["Mg", 0.3706, 0.1285, 0.8904], ["O", 0.6508, 0.6751, 0.7966], ["O", 0.4985, 0.9351, 0.5764], ["Mg", 0.1115, 0.6411, 0.5904], ["Mg", 0.3545, 0.0837, 0.504], ["Mg", 0.6159, 0.9951, 0.7529], ["O", 0.9682, 0.7384, 0.9554], ["Mg", 0.3869, 0.5498, 0.7088], ["Sm", 0.3464, 0.0486, 0.6035], ["O", 0.8795, 0.5602, 0.7952], ["O", 0.2491, 0.0245, 0.9467], ["Mg", 0.8654, 0.1124, 0.5425], ["Mg", 0.6224, 0.1322, 0.8361], ["Mg", 0.8474, 0.3639, 0.6718], ["Mg", 0.1409, 0.8681, 0.8738], ["O", 0.2487, 0.4382, 0.7029], ["O", 0.2311, 0.0158, 0.5425], ["Mg", 0.1358, 0.1239, 0.9094], ["Mg", 0.9068, 0.6213, 0.5107], ["O", 0.8106, 0.7145, 0.631], ["Mg", 0.6456, 0.9664, 0.909], ["Mg", 0.6207, 0.6472, 0.9186], ["Sm", 0.4439, 0.7425, 0.5972], ["Mg", 0.8624, 0.833, 0.9208], ["O", 0.8596, 0.8097, 0.8197], ["O", 0.8029, 0.5171, 0.5442], ["O", 0.8749, 0.871, 0.4471], ["O", 0.3996, 0.7532, 0.8296], ["O", 0.2338, 0.1942, 0.4768], ["Mg", 0.6015, 0.3498, 0.9035], ["Mg", 0.406, 0.352, 0.8244], ["Mg", 0.6382, 0.0422, 0.5908], ["O", 0.618, 0.1306, 0.9791], ["Mg", 0.5585, 0.8809, 0.5192], ["O", 0.9826, 0.0522, 0.7841], ["Mg", 0.6268, 0.5964, 0.5248], ["O", 0.0472, 0.3494, 0.7811], ["Mg", 0.9807, 0.6624, 0.8331], ["O", 0.7909, 0.3388, 0.7301], ["O", 0.5298, 0.1428, 0.6336], ["Mg", 0.1613, 0.8446, 0.5335], ["O", 0.1211, 0.6162, 0.4436], ["O", 0.0928, 0.6944, 0.652], ["O", 0.5409, 0.4836, 0.4835], ["O", 0.4811, 0.3116, 0.9517], ["O", 0.371, 0.8745, 0.9922], ["O", 0.0043, 0.7333, 0.5466], ["O", 0.305, 0.9674, 0.7802], ["O", 0.2525, 0.5004, 0.9497], ["O", 0.2984, 0.4736, 0.8555], ["Mg", 0.927, 0.4464, 0.7512], ["Mg", 0.7604, 0.5566, 0.6021], ["Mg", 0.3321, 0.6446, 0.5186], ["O", 0.9566, 0.4775, 0.4771], ["O", 0.7154, 0.195, 0.5677], ["O", 0.7016, 0.7968, 0.8956], ["O", 0.4721, 0.9766, 0.8947], ["Sm", 0.3956, 0.2784, 0.6741], ["O", 0.9903, 0.2493, 0.545], ["Mg", 0.8407, 0.188, 0.7595], ["O", 0.5879, 0.9677, 0.8124], ["O", 0.8578, 0.7886, 0.7179], ["O", 0.9835, 0.9393, 0.8915], ["O", 0.7711, 0.053, 0.7258], ["Mg", 0.3435, 0.3959, 0.9136], ["O", 0.0094, 0.1719, 0.9584], ["O", 0.5134, 0.4231, 0.6992], ["Mg", 0.6297, 0.0656, 0.6791], ["O", 0.5715, 0.5143, 0.8816], ["O", 0.4476, 0.3819, 0.6136], ["Mg", 0.2859, 0.4059, 0.5901], ["O", 0.7538, 0.7037, 0.4862], ["O", 0.4525, 0.6532, 0.6623], ["O", 0.5233, 0.1573, 0.7307], ["Sm", 0.6942, 0.4776, 0.8243], ["Mg", 0.3621, 0.865, 0.9275], ["O", 0.9979, 0.0357, 0.4866], ["O", 0.3762, 0.3656, 0.4472], ["O", 0.2482, 0.7727, 0.4832], ["O", 0.1406, 0.7398, 0.8257], ["O", 0.7288, 0.2473, 0.8051], ["Mg", 0.899, 0.0846, 0.9169], ["O", 0.955, 0.5038, 0.6922]]}, "definitions": "The barrier for holes is the channel's valence edge less the insulator's, and that for electrons is the insulator's conduction edge less the channel's. By our own rule, the glass's valence edge passes over one filled level for every 20 anions, which in oxides usually puts it 0.2 to 0.7 eV under the highest, and with nitrogen can put it further. Its conduction edge passes over up to as many empty levels that are spread over fewer than ten atoms.", "run_times": ["r²SCAN and HSE06 on the channel's crystal in our DFT code (8 atoms): 120 s on 16 vCPUs (Intel Xeon).", "melt, quench and vibrations of the glass with PET-MAD, 6 runs (125 atoms): 2,139 to 2,365 s each on 4 vCPUs (AMD EPYC).", "r²SCAN relaxation of the glass in our DFT code, 6 runs (125 atoms): 99 to 243 s each on 16 vCPUs (AMD EPYC).", "levels of the glass in our DFT code, once with HSE06 and twice with dielectric-dependent PBE0, 6 runs (125 atoms): 297 to 491 s each on 16 vCPUs (AMD EPYC, Intel Xeon).", "melt and quench of the insulator on the channel with PET-MAD, 10 runs (237 atoms): 718 to 1,491 s each on 16 vCPUs (AMD EPYC, Intel Xeon).", "r²SCAN relaxation of the stack in our DFT code, 10 runs (237 atoms): 140 to 295 s each on 16 vCPUs (AMD EPYC)."]}